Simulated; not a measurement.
{"formula": "Zr2InC", "space_group": "P6_3/mmc", "property": "relaxed structure and ground state", "method": {"name": "optB86b-vdW", "program": "VASP 6.6.1", "in_general": "The crystal is relaxed with density functional theory in VASP, a plane-wave PAW code, using optB86b-vdW, a nonlocal van der Waals functional, with spin. DFT starts from a learned potential's guess (PET-MAD or PET-OMat) where that lies near the starting structure, and from the starting structure too where the guess goes far. A few collinear magnetic orders are tried wherever a moment survives, and the relaxation keeps the starting symmetry unless such an order lowers it. All this is at 0 K, for perfectly ordered crystals, without zero-point energy, spin–orbit coupling or a Hubbard U. VASP gives the energies, forces and stresses, and our own optimiser moves the atoms and the cell, with the stress corrected for the finite cutoff."}, "values": {"volume_Å3_per_atom": 18.19, "density_g_per_cm3": 7.06, "formation_energy_eV_per_atom": -0.78, "band_gap_eV": 0.0, "magnetic_order": "none"}, "structure": {"cell": {"a": 3.348, "c": 14.99}, "sites": [["Zr", "4f", "1/3", "2/3", 0.5824], ["In", "2c", "1/3", "2/3", 0.25], ["C", "2a", 0, 0, 0]], "relaxed_in": "optB86b-vdW", "starting_structure": "a calculated one from the Materials Project", "before_relaxation": {"space_group": "P6_3/mmc", "cell": {"a": 3.363, "c": 15.034}, "sites": [["Zr", "4f", "1/3", "2/3", 0.5823], ["In", "2c", "1/3", "2/3", 0.25], ["C", "2a", 0, 0, 0]]}}, "notes_on_the_results": {"notes": ["Relaxed Zr₂InC: space group P6_3/mmc, 8 atoms in the primitive cell, 18.19 Å³ per atom, 7.06 g/cm³", "Neighbours: Zr has 3 C at 2.29 Å, 9 Zr (3 at 3.14 and 6 at 3.35 Å) and 3 In at 3.17 Å. In has 6 Zr at 3.17 Å and 6 In at 3.35 Å [anticuboctahedron]. C has 6 Zr at 2.29 Å [CZr₆ octahedron, angles 86 to 94°].", "Formation energy: −0.780 eV per atom, from hcp Zr (space group P6_3/mmc), tetragonal In (space group I4/mmm) and graphite (space group P6_3/mmc).", "Magnetism: no moments. No lower state came from starting with parallel spins.", "Band gap (optB86b-vdW): none, so it is a metal. Its electrons could fill whole bands, but these overlap the next by at least 1.82 eV. The density of states at the Fermi level, averaged over about 0.1 eV, is 0.29 per eV per atom."]}, "run_times": {"this_calculation": ["VASP, optB86b-vdW single point, 4 runs (8 atoms): from 65 s (300 k-points, light settings) to 2.6 min (54 k-points, spin-polarised, light settings) on 16 vCPUs (AMD EPYC), summing to 6.3 min.", "The learned potential PET-OMat, finite-difference Hessian to precondition DFT's relaxation (8 atoms): 13 s on 4 vCPUs (AMD EPYC).", "VASP, optB86b-vdW relaxation (8 atoms, 162 k-points, 4 steps): 4.2 min on 16 vCPUs (AMD EPYC).", "VASP, optB86b-vdW single point with band energies (8 atoms, 432 k-points, bands at 96 k-points): 3.5 min on 16 vCPUs (AMD EPYC).", "Together these used 3.7 vCPU-hours."]}}